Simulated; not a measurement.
{"formula": "Mg2TaMoO6", "space_group": "P2_1/m", "property": "electric field gradients and quadrupole couplings", "method": {"name": "r²SCAN+U (U = 2.7 eV on Mo)", "program": "our DFT code", "known_error": "In our tests on 74 crystals, none a known magnet or with a U, 83 quadrupole couplings lay typically 10% from the measured ones, but small ones can be far off, and in four salts with nearly degenerate d orbitals Fe's Mössbauer splittings were mostly 1.6 to 3 times too large."}, "notes": ["The gradients are for atoms at rest. Vzz is the tensor's principal value of largest size. A coupling is the size of eQVzz/h, for the isotope's tabulated quadrupole moment Q (Stone, IAEA, INDC(NDS)-0833, 2021). A site's number counts its element's sites in the structure's order.", "Spin–orbit coupling is left out, which can move the gradients at and beside Ta. In our tests it moved some heavy elements' by next to nothing, and Bi's in Bi₂Se₃ by over half.", "The gradients are those of the magnetic state, whose order, uneven filling of the orbitals or slight distortion can give a site a gradient or an asymmetry that the structure's symmetry forbids. Where it makes a site's atoms differ, the largest is given. An NQR line leaves out the hyperfine field of that order, which would split it.", "The remaining notes are on the crystal's structure and ground state.", "In r²SCAN+U, our DFT code puts Mo₂O₃, of which our lists have no measured sample, 0.2 eV per Mo below a mixture of Mo and MoO₂, with the metal at its fitted energy. VASP, whose U acts on other orbitals, puts it 0.1 eV above. So the energy of a reaction in which trivalent Mo changes its valence is unsure by a few tenths of an eV per Mo, which can bear on the energy above the hull.", "The gap in r²SCAN+U may be too narrow, but a U on Mo or W can also open a gap in a crystal that is really a metal.", "r²SCAN+U can choose the wrong magnetic order, or give one to a crystal that really has none."], "caution": "Some of these results are doubtful; see the notes after them.", "values": {"sites": {"Mg1": {"Vzz_1e21_V_per_m2": -1.31, "asymmetry": 0.12, "Vzz_axis": "at 51° to its shortest bond (to O)", "isotope": "25Mg", "quadrupole_coupling_size_MHz": 6.32, "highest_NQR_line_MHz": 1.89}, "Mg2": {"Vzz_1e21_V_per_m2": -2.54, "asymmetry": 0.2, "Vzz_axis": "at 17° to its shortest bond (to O)", "isotope": "25Mg", "quadrupole_coupling_size_MHz": 12.2, "highest_NQR_line_MHz": 3.64}, "Ta": {"Vzz_1e21_V_per_m2": 37.6, "asymmetry": 0.2, "isotope": "181Ta", "quadrupole_coupling_size_MHz": 2880, "highest_NQR_line_MHz": 615}, "Mo": {"Vzz_1e21_V_per_m2": -6.27, "asymmetry": 0.58, "isotope": "95Mo", "quadrupole_coupling_size_MHz": 3.33, "highest_NQR_line_MHz": 0.945}, "O1": {"Vzz_1e21_V_per_m2": 2.97, "asymmetry": 0.41, "isotope": "17O", "quadrupole_coupling_size_MHz": 1.84, "highest_NQR_line_MHz": 0.534}, "O2": {"Vzz_1e21_V_per_m2": 3.36, "asymmetry": 0.56, "isotope": "17O", "quadrupole_coupling_size_MHz": 2.08, "highest_NQR_line_MHz": 0.592}, "O3": {"Vzz_1e21_V_per_m2": 2.62, "asymmetry": 0.44, "isotope": "17O", "quadrupole_coupling_size_MHz": 1.62, "highest_NQR_line_MHz": 0.47}, "O4": {"Vzz_1e21_V_per_m2": 2.27, "asymmetry": 0.82, "isotope": "17O", "quadrupole_coupling_size_MHz": 1.41, "highest_NQR_line_MHz": 0.383}}}, "structure": {"cell": {"a": 5.289, "b": 7.646, "c": 5.395, "beta": 91.21}, "sites": [["Mg", "2e", 0.0102, 0.25, 0.4658], ["Mg", "2e", 0.497, 0.25, 0.9533], ["Ta", "2a", 0, 0, 0], ["Mo", "2d", 0.5, 0, 0.5], ["O", "2e", 0.1278, 0.25, 0.0746], ["O", "2e", 0.3666, 0.25, 0.5942], ["O", "4f", 0.1559, 0.5681, 0.3162], ["O", "4f", 0.3143, 0.5671, 0.8354]], "relaxed_in": "r²SCAN+U (U = 2.7 eV on Mo)", "starting_structure": "a calculated one from the Alexandria database"}, "ground_state": {"method": "r²SCAN+U", "program": "our DFT code", "energy_above_hull_meV_per_atom": 86, "magnetic_order": "antiferromagnetic"}, "notes_on_the_results": {"notes": ["Where the asymmetry is near 1, Vzz's sign and axis say little."]}, "run_times": {"this_property": ["Our DFT code, r²SCAN+U single point with electric field gradients (40 atoms, 96 k-points, spin-polarised): 31 s on 16 vCPUs (Intel Xeon)."]}}